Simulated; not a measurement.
{"formula": "Li2PdI6", "space_group": "P-31m", "property": "effective masses", "method": {"name": "r²SCAN+rVV10 without spin–orbit coupling or phonons, as the bare bands' conductivity masses, averaged over each edge's carriers at 300 K", "program": "The DFT code and BoltzTraP2 26.3.1"}, "notes": ["A carrier's mass is the harmonic mean over directions.", "The distance to the next band is the least at one k-point, among the states within 0.1 eV of the edge.", "Spin–orbit coupling on its heavy atoms can change the masses markedly.", "Spin–orbit coupling splits a degenerate valence top, and can make the holes' density-of-states mass lighter.", "The remaining notes are on the crystal's structure and ground state.", "With spin–orbit coupling a gap in r²SCAN+rVV10 is usually too narrow, so it needn't be nearer the real one than the gap without."], "caution": "Some of these results are doubtful; see the notes after them.", "values": {"electron_mass_mₑ": 1.9, "electron_masses_by_direction_mₑ": {"in the ab plane": 2.2, "along c": 1.4}, "electron_density_of_states_mass_mₑ": 8.5, "effective_density_of_conduction_states_at_300_K_per_cm3": 6.3e+20, "conduction_bottom_at": "L", "distance_to_the_next_conduction_band_eV": 0.0, "hole_mass_mₑ": 1.7, "hole_masses_by_direction_mₑ": {"in the ab plane": 1.4, "along c": 3.6}, "hole_density_of_states_mass_mₑ": 3.3, "effective_density_of_valence_states_at_300_K_per_cm3": 1.5e+20, "valence_top_at": "Γ", "distance_to_the_next_valence_band_eV": 0.0}, "structure": {"cell": {"a": 7.014, "c": 6.828}, "sites": [["Li", "2c", "1/3", "2/3", 0], ["Pd", "1a", 0, 0, 0], ["I", "6k", 0.3119, 0, 0.2336]], "relaxed_in": "r²SCAN+rVV10", "starting_structure": "a calculated one from the Alexandria database"}, "ground_state": {"method": "r²SCAN+rVV10", "program": "dft", "energy_above_hull_meV_per_atom": 19, "magnetic_order": "none"}, "notes_on_the_results": {"notes": ["Two bands meet at the valence top, to within 5 meV.", "With spin–orbit coupling the conduction bottom is at Γ, so the electrons' masses may differ from these.", "The remaining notes are on the crystal's structure and ground state.", "In our tests on compounds of Rh, Ir, Pd, Pt or Au with oxygen or a halogen, so narrow a gap in r²SCAN+rVV10 was typically 45 to 65% narrower than HSE06's, which may itself be too wide."], "on_the_method": {"known_error": "Spin–orbit coupling takes much of this crystal's gap, so these masses can be far off, which our tests don't cover."}}, "run_times": {"this_property": ["r²SCAN+rVV10 single point with band energies, 2 runs (9 atoms, 96 k-points): 19 s (bands at 43 k-points) and 21 s (bands at 34 k-points) on 4 vCPUs (Intel Xeon).", "r²SCAN+rVV10 single point with band energies, 4 runs (9 atoms, 96 k-points): from 8 s (bands at 252 k-points) to 42 s (bands at 320 k-points) on 16 vCPUs, summing to 89 s.", "BoltzTraP2, band interpolation and Boltzmann transport (9 atoms, 7 bands, 488 irreducible k-points): 20 s on 4 vCPUs (AMD EPYC).", "Together these used 28 vCPU-minutes."]}}